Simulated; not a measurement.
{"formula": "BaPrSn2S6", "space_group": "Pmc2_1", "property": "refractive index and optical absorption", "method": {"name": "r²SCAN by independent particles, moved to HSE06's gap, without excitons, local fields, phonons or spin–orbit coupling", "program": "our DFT code", "known_error": "We have no test with 4f electrons held in the core, and in our tests on 54 other crystals with direct gaps over 1.2 eV, it missed the refractive index measured below the gap by 3% on average."}, "notes": ["The 4f electrons of Pr are held in the core, so every transition from or to them is missing, and the real crystal can absorb light below these onsets.", "The onsets share the error of HSE06's gap. In our tests on six semiconductors with 4f electrons in the core, HSE06's gap was narrower than the measured one, mostly an edge of absorption, by 0.35 eV on average and by up to 0.6.", "The remaining notes are on the crystal's structure and ground state.", "Pr is calculated as trivalent, with its 4f electrons held in the core, so their moment and levels are left out. Its PAW file is pslibrary's, regenerated with an added f projector that was set by agreement with VASP.", "The ground state's values with spin–orbit coupling are our DFT code's without it, plus the changes that VASP finds in r²SCAN, since our DFT code can't add it with our PAW files that hold 4f electrons in the core."], "caution": "Some of these results are doubtful; see the notes after them.", "values": {"refractive_index_at_long_wavelengths": 2.69, "electronic_permittivity": 7.25, "refractive_index_at_589_nm": 2.96, "refractive_index_at_589_nm_by_polarisation": {"along a": 2.95, "along b": 2.96, "along c": 2.97}, "birefringence_at_long_wavelengths": 0.042, "birefringence_at_589_nm": 0.021, "abbe_number": null, "onset_of_direct_absorption_at_1_per_μm_eV": 1.7, "onset_above_band_gap_eV": 0.73, "onset_of_direct_absorption_at_10_per_μm_eV": 2.96, "direct_absorption_at_589_nm_per_μm": 3.2, "efficiency_of_an_ideal_solar_cell_0.5_μm_thick_by_direct_absorption_percent": 17.1}, "structure": {"cell": {"a": 4.037, "b": 20.239, "c": 12.05}, "sites": [["Ba", "2a", 0, 0.0796, 0], ["Ba", "2a", 0, 0.3639, 0.4368], ["Pr", "2a", 0, 0.1214, 0.365], ["Pr", "2a", 0, 0.4199, 0.0584], ["Sn", "2a", 0, 0.2514, 0.7757], ["Sn", "2b", 0.5, 0.0899, 0.6755], ["Sn", "2b", 0.5, 0.25, 0.1855], ["Sn", "2b", 0.5, 0.4231, 0.7349], ["S", "2a", 0, 0.015, 0.7403], ["S", "2a", 0, 0.1649, 0.6038], ["S", "2a", 0, 0.2584, 0.0655], ["S", "2a", 0, 0.4911, 0.7813], ["S", "2b", 0.5, 0.0423, 0.4796], ["S", "2b", 0.5, 0.1233, 0.1863], ["S", "2b", 0.5, 0.1592, 0.8472], ["S", "2b", 0.5, 0.2321, 0.3867], ["S", "2b", 0.5, 0.3176, 0.6357], ["S", "2b", 0.5, 0.3629, 0.915], ["S", "2b", 0.5, 0.3727, 0.2216], ["S", "2b", 0.5, 0.475, 0.5392]], "relaxed_in": "r²SCAN", "starting_structure": "a measured one from the Crystallography Open Database"}, "ground_state": {"method": "r²SCAN", "program": "our DFT code", "energy_above_hull_meV_per_atom": 0, "magnetic_order_without_4f_moments": "none"}, "notes_on_the_results": {"notes": ["Every transition is moved up by 0.41 eV, which makes the least direct gap 0.97 eV, as in HSE06. That is also its band gap.", "The transition across r²SCAN's least direct gap, at Γ, is forbidden or nearly so: its Kane energy 2|p|²/m is under 0.01 eV. The first transition at that point whose mean Kane energy is 1 eV or more lies 2.07 eV higher.", "Direct absorption that is under 1 per μm, but can still matter in a thick piece, begins at the least direct gap of 0.97 eV.", "Some polarisation reaches 1 per μm at 1.26 eV, but from 1.46 to 1.62 eV none does, and only at 1.96 eV do they all. By axis, it is first reached at 1.96 eV along a, 1.26 eV along b and 1.73 eV along c. In between, the strongest absorption falls back to 0.77 per μm, at 1.54 eV.", "Up to 8 eV, the mean ε₂, smoothed by 0.1 eV, has a peak of 11 at 5.9 eV.", "Light of 589 nm lies above the direct gap, so the index there is the real part of a complex one, which we haven't tested and which can change fast with the wavelength. The mean index rises by 0.1055 from 656 to 486 nm, for an Abbe number of 18.6, which doesn't count, since the crystal absorbs at or near those wavelengths.", "Sunlight (AM1.5G) offers 49.9 mA/cm² above the band gap of 0.97 eV, of which a film 500 nm thick on a mirror, with no reflection at its front, absorbs 27.9. With only the radiative loss of a perfect absorber with that gap, a film's efficiency would be 17.1%.", "A weaker band lies below the main absorption, and the onset at 1 per μm may be either's.", "The remaining notes are on the crystal's structure and ground state.", "At its size, the gap in r²SCAN is typically 20 to 40% too narrow, by our tests, and can be under half the real one."]}, "run_times": {"this_property": ["Our DFT code, HSE06 single point with band energies (40 atoms, 6 k-points, bands at 4 k-points): 6.2 min on 32 vCPUs (AMD EPYC).", "Our DFT code, r²SCAN single point with independent-particle optics (40 atoms, 42 k-points, 389 bands, k·p interpolation between the k-points): 3.0 min on 16 vCPUs (AMD EPYC).", "Our DFT code, r²SCAN single point with independent-particle optics (40 atoms, 42 k-points, 1 k-point for the optics, 99 empty bands): 92 s on 16 vCPUs (AMD EPYC).", "Together these used 4.5 vCPU-hours."]}}